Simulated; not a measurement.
{"formula": "Na2CeSb2S6", "space_group": "C2/m", "property": "point defect", "of": {"defect": "Sb on Na's site"}, "method": {"name": "r²SCAN+rVV10 supercell at one k-point, searched from several starting structures in PBEsol, corrected for its size, and set against HSE06's band edges", "program": "VASP 6.6.1, with our DFT code for the band edges and the permittivity, and pydefect 0.10.1 for the correction"}, "notes": ["Charges from +4 to 0 were calculated, in a supercell of 55 atoms whose images lie 11.4 Å apart. There, at one mean-value k-point, away from Γ, VASP relaxed 18 defect structures with PBEsol, and then, with r²SCAN+rVV10, the best at each charge that the defect held. A relaxation stops, often at its first step in the second functional, once it is predicted to gain under 4 meV more in the first or 8 meV in the second, and that gain is counted. One that runs out of steps may have up to 50 meV left. The size correction (after Kumagai and Oba) uses a static permittivity of 8 to 81 by axis.", "Only the nearest neighbours are listed, so longer bonds may be left out.", "The remaining notes are on the crystal's structure and ground state.", "r²SCAN leaves the 4f electron of trivalent Ce at the Fermi level, which can make an insulator a metal. A partly filled 4f shell has several states in r²SCAN, and a calculation can end in one that is up to 0.1 eV per atom above the lowest.", "Without spin–orbit coupling, a narrow gap in r²SCAN+rVV10 of a compound of Sb, Te, Hg or Tl can be too wide as well as too narrow."], "caution": "Some of these results are doubtful; see the notes after them.", "values": {"stable_charges": null, "transition_levels": null, "formation_energy_with_fermi_level_at_valence_band_top_eV": null, "formation_energy_with_fermi_level_in_mid_gap_eV": null}, "structure": {"cell": {"a": 6.912, "b": 11.99, "c": 6.978, "beta": 109.97}, "sites": [["Na", "4g", 0, 0.1684, 0], ["Ce", "2c", 0, 0, 0.5], ["Sb", "4h", 0, 0.3308, 0.5], ["S", "4i", 0.2452, 0, 0.2719], ["S", "8j", 0.2408, 0.17, 0.7259]], "relaxed_in": "r²SCAN+rVV10", "starting_structure": "a calculated one from the Alexandria database"}, "ground_state": {"method": "r²SCAN+rVV10", "program": "our DFT code", "energy_above_hull_meV_per_atom": 65, "magnetic_order": "none"}, "notes_on_the_results": {"notes": ["The band edges are HSE06's, by our DFT code, 1.5 eV apart. Aligned by the mean electrostatic potential, HSE06's valence-band top lies 0.17 eV below r²SCAN+rVV10's, and its conduction-band bottom 0.67 eV above r²SCAN+rVV10's, whose gap is 0.63 eV with the supercell's settings. These values leave out spin–orbit coupling, which narrows the ground state's gap by 0.10 eV. Unless it is said below, a deep level stays put while those edges move, so its depth changes by that edge's shift.", "The defect's levels aren't settled, since at a charge of +1 and 0 a run didn't finish or didn't settle.", "The study goes on without counting those runs of the defect, so none of the numbers below is settled. That leaves no calculated state at a charge of 0, though one there may be stable. It may lie far lower, so any formation energy below may be far too high, and any charge beyond those that were calculated is a guess. As the Fermi level rises through the gap, the defect's charge goes from +2 to +1, then 0. (+2/+1) lies 0.86 eV above the valence-band top and 0.61 eV below the conduction-band bottom: its electron traps itself on a single Ce (one with 6 S neighbours). That comes from the closed shell's own orbital, counted from the band edge, which avoids the self-interaction that spreads such a carrier. This level moves with that edge, so HSE06's shift is no part of its depth. (+1/0) isn't settled: at a charge of 0, a state that holds its electron may be missing. It isn't known whether the defect can turn negative.", "At a charge of +2, it has 5 S at 2.51 to 3.06 Å, where Na had 6 S at 2.88 to 2.93 Å (of which 1 S is now 3.24 Å away). At a charge of +1 the defect has the trapped electron. 100% of its orbital is on one Ce. The Ce's 6 bonds to S, of 2.65 to 2.79 Å, lengthen by between 0.00 and 0.07 Å.", "Formation energy, not settled: 0.56 eV with the Fermi level in mid-gap (−0.92 eV at the valence-band top and 1.34 eV or less at the conduction-band bottom), under the conditions of growth that favour the defect most, with chemical potentials, counted from the elements at 0 K, of −0.71 eV for Sb and −2.42 eV for Na, in equilibrium with solid CeS₂ from the Materials Project, solid NaSbS₂ from the Materials Project, solid Ce₃S₅ (structure by analogy) and solid Sb₂S₃ from the Materials Project. Under the conditions that favour it least, it costs 0.39 eV more. Where the energy is below zero, the defect would form until it had moved the Fermi level. These energies put the crystal 65 meV per atom above its competing phases of other formulas, so it is taken as level with them, which narrows the chemical potentials' range or fixes them.", "At a charge of +1 the defect can capture a hole from the valence-band top, which frees 0.86 eV. Its luminescence isn't settled, since its levels aren't, so these numbers are only for information. The atoms then move, by 2.4 amu^½ Å in mass-weighted distance, and give 0.27 eV to phonons, so the emission peaks at 0.59 eV. Of that relaxation, 0.15 eV is the correction for the cell's size, mostly for the ions' polarisation beyond it. The motion and its forces are only those within the cell. By the forces that set off that motion, the phonons' mean energy is 30 meV, and so the Huang–Rhys factor is 9.0. That makes the band 0.21 eV wide at half its height in the cold, and 0.29 eV at 300 K. The two states' parabolas cross 0.32 eV up, which is the classical barrier to capture without light. Any error in HSE06's gap passes into these energies.", "At a charge of +1 and 0 at least one starting structure didn't settle, or rearranged the whole cell, and is left out. Much of the conduction-band bottom lies on Ce, whose 4f levels r²SCAN+rVV10 misplaces, so the defect's levels are less sure than usual.", "The remaining notes are on the crystal's structure and ground state.", "Its Ce comes out tetravalent, with no moment, which is doubtful in a compound without N, O, F or Cl: in our tests Ce was trivalent in all 30 such compounds that had a gap and a measured structure, though most of their formulas ask for that. So the real crystal, if it exists, may have moments on Ce, and then a narrower gap or none, whatever the method's usual error."], "on_the_method": {"known_error": "This sort of defect wasn't checked systematically, but donors' levels deeper than 0.1 eV were 0.4 eV from measured ones on average, and anion vacancies' 0.6 eV; formation energies were 0.5 eV off for Schottky and Frenkel pairs, nearly all in halides, and a like calculation of neutral oxygen vacancies was 0.8 eV off."}}, "run_times": {"this_property": ["Our DFT code, r²SCAN single point, 2 runs (11 atoms): 11 s (36 k-points) and 69 s (160 k-points) on 4 vCPUs (Intel Xeon).", "Our DFT code, r²SCAN single point with band energies (11 atoms, 100 k-points, bands at 150 k-points): 18 s on 16 vCPUs (Intel Xeon).", "Our DFT code, r²SCAN single point with band energies, 2 runs (11 atoms): 17 s (80 k-points, bands at 4 k-points) and 19 s (100 k-points, bands at 20 k-points) on 4 vCPUs (Intel Xeon).", "Our DFT code, HSE06 single point (11 atoms, 4×4×4 k-mesh): 2.4 min on 16 vCPUs (Intel Xeon).", "Our DFT code, r²SCAN DFPT Γ-point phonons, permittivity and Born charges with their ground state (11 atoms, 160 k-points, 640-point k-mesh for the field's response in a reduced basis, 1,920-point k-mesh for the sum of the electric susceptibility): 36 min on 16 vCPUs (Intel Xeon).", "pydefect, finite-size charge corrections, 16 runs: 2 to 4 s each on 4 vCPUs, summing to 43 s.", "Its runs, timed or not, include those on the perfect crystal, and any on an element, but not those behind its hull of competing phases."]}}